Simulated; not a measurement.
{"material": "amorphous SiO₂/largely crystalline HfO₂ with an oxide layer of 75% Dy and 25% Na", "family": "dipole layers between amorphous silica and largely crystalline hafnia", "design": {"dopant": "Na", "codopant": "Dy", "share": 75}, "added_cations_1e14_per_cm2": {"Dy": 5.44, "Na": 1.81}, "method": "Learned potentials made this structure. NEP89 quenched the two films, and PET-MAD relaxed them, and then, with every mass set to 25 u, melted the middle of the stack at 5000 K, held it at 3200 K for 4.5 ps, cooled it to 1400 K in 9 ps and then to 100 K, and relaxed it. r²SCAN in our DFT code at 500 eV (PAW, Γ point, dipole correction) then relaxed it for up to 12 steps, towards 0.12 eV/Å. Atoms tagged 0 stayed where the potentials put them, and those tagged 2 moved as one body. The undoped stacks' and crystalline oxides' values were calculated beforehand in our DFT code, with the same PAW files. A threshold shift is the vacuum step of a blank, which is the same stack with a layer of HfO₂, less this stack's. The learned potential is poor for open 4f shells, so it melted Y in place of Dy, and only the DFT relaxation tells the two apart. There Dy is trivalent, with its 4f electrons held in the core, so their levels are left out of the gap.", "check_against_measurements": "This method missed its check: for six elements, differences between mean shifts were 0.32 V off, where 0.25 was allowed and predicting no change gives 0.44. That supports a large change's direction, and not its size. The other quantities are unchecked. Measured with Dy alone, in other stacks: about −0.25 V from a 1 nm cap, of which an unknown share reached the interface (Van Elshocht et al., Journal of Vacuum Science and Technology B 27, 209, 2009). No measured shift was compared for Na.", "limits": "There is no silicon channel, gate metal or fixed charge, and the layer was put at the interface by hand. The potentials have no explicit long-range electrostatics. PET-MAD's energies favour large dipoles more than r²SCAN's do, so it probably exaggerates differences between layers. The slab's free faces can set its gap. The melt's height is fixed by an assumed volume for each oxide, which the added thickness mostly repeats.", "note": "This is one small glass. Its step scatters from glass to glass by 0.6 to 1.2 V, depending on the layer, so only the mean of many is a prediction. A state's shares are as our DFT code divides it among the atoms, and another division would give other shares.", "caution": "Some of these results are doubtful; see the notes after them.", "zero_of_the_shifts": "The blank only adds HfO₂ to HfO₂, which should shift nothing, yet its vacuum step lies 0.26 ± 0.05 V from that of the stack with no layer, for an unknown cause. So the zero of these shifts is unsure by about that much, and those from the blank were mostly more negative than the measured ones.", "threshold_shift_of_all_cells_V": {"mean": -0.84, "standard_error": 0.089, "cells": 127, "mean_from_the_stack_with_no_layer": -0.579}, "r2SCAN": {"vacuum_step_hafnia_less_silica_eV": -0.165, "slab_gap_eV": 2.261, "highest_filled_state_shares": {"O": 0.94, "Si": 0.0, "Hf": 0.02, "Dy": 0.03, "Na": 0.01}, "lowest_empty_state_shares": {"O": 0.53, "Si": 0.46, "Hf": 0.0, "Dy": 0.01, "Na": 0.0}, "threshold_shift_V": -1.125, "largest_force_left_eV_per_angstrom": 0.208, "dopants": {"Dy": {"effective_coordination_number": 4.62, "oxygen_bond_angstrom": 2.21, "share_of_its_oxygens_on_Si": 0.35, "share_of_its_oxygens_on_Hf": 0.69}, "Na": {"effective_coordination_number": 3.84, "oxygen_bond_angstrom": 2.38, "share_of_its_oxygens_on_Si": 0.62, "share_of_its_oxygens_on_Hf": 0.38}}, "Si_O_Si_bridges": 41, "oxygens_on_one_Si": 13, "O_O_bonds": 0}, "structure_from_the_learned_potentials": {"cell_angstrom": [10.5, 10.5, 29.0], "elements": "O Si O Si O O O Si Si Si Si O O O O O O O Si O O O O O O O O Si Si O O O Si Si Si Si O O O O O Si O Si Si O O Si O O O Si Si Si O O Si O O O O O O O O O O Si Si O O Si O O O Hf Hf O O O O Hf Hf O O Hf O O O Hf Hf O Hf O O O O O O Hf Hf Hf O Hf Hf O O O O O O O O O Hf Hf Hf O O O O Hf Hf O O O Hf O O Hf O Hf Hf O Hf O O O O Hf O O O O O O Dy Na O O O O O O Dy Dy O Dy Dy Na O Dy", "tags": "000111001000100001110011001000101100001100001110000111111100111110111110122111221122221221111121112222111211111111122221222222111121212122122222111111111111111111", "positions_angstrom": [[5.39, 8.342, 5.868], [2.246, 3.444, 5.952], [2.34, 6.485, 7.936], [2.951, 9.545, 10.889], [8.949, 5.362, 10.597], [6.25, 9.817, 12.728], [1.194, 2.421, 5.234], [0.856, 8.887, 6.45], [7.744, 4.407, 10.063], [4.861, 2.137, 6.566], [2.404, 6.354, 6.307], [0.125, 1.775, 7.559], [9.602, 9.058, 10.562], [1.341, 10.381, 6.013], [5.27, 7.155, 8.183], [6.27, 3.005, 6.578], [5.158, 4.375, 8.426], [3.633, 4.957, 10.872], [3.684, 1.631, 9.531], [5.382, 7.557, 13.78], [3.773, 2.955, 5.659], [7.704, 4.504, 8.462], [6.987, 7.707, 16.144], [7.529, 4.431, 12.958], [3.962, 6.274, 5.938], [1.108, 8.76, 8.048], [2.518, 8.149, 10.088], [6.443, 4.4, 7.431], [5.823, 9.786, 6.481], [7.312, 9.922, 5.893], [7.6, 0.165, 10.54], [1.628, 7.661, 5.712], [3.405, 4.163, 14.93], [8.117, 3.04, 12.399], [0.986, 2.712, 8.539], [5.941, 8.342, 9.039], [6.418, 5.698, 6.439], [5.719, 9.681, 8.11], [1.756, 10.365, 11.465], [8.844, 10.134, 12.851], [4.353, 1.982, 8.117], [0.433, 1.247, 6.056], [5.031, 0.62, 6.008], [8.786, 10.09, 6.445], [9.628, 8.751, 12.221], [3.887, 0.071, 9.994], [3.851, 8.832, 12.062], [1.553, 7.498, 8.949], [9.752, 8.802, 6.182], [9.444, 0.815, 5.594], [1.853, 4.984, 5.617], [2.477, 4.35, 11.942], [0.036, 5.202, 10.204], [4.924, 9.067, 13.285], [0.515, 8.54, 12.992], [2.195, 2.811, 11.879], [7.456, 0.235, 12.167], [7.884, 2.986, 10.73], [0.121, 3.906, 9.186], [8.699, 10.322, 8.061], [6.427, 7.999, 10.445], [6.251, 4.985, 10.597], [4.594, 2.676, 10.426], [0.342, 6.623, 9.512], [2.067, 1.918, 9.504], [2.088, 3.343, 7.551], [1.1, 5.146, 11.443], [9.063, 10.436, 9.759], [4.856, 4.24, 10.048], [7.249, 1.703, 12.819], [0.47, 5.749, 17.956], [5.295, 6.881, 6.582], [3.058, 5.399, 18.648], [7.698, 0.57, 23.762], [7.37, 9.32, 21.948], [4.632, 6.013, 19.623], [7.287, 0.552, 18.174], [9.68, 2.769, 12.641], [10.139, 0.575, 23.711], [4.842, 9.327, 21.752], [8.735, 7.663, 19.772], [0.696, 1.522, 11.99], [1.008, 4.07, 22.237], [2.447, 4.069, 23.764], [4.889, 7.575, 23.71], [8.844, 5.82, 23.337], [6.074, 7.551, 20.091], [7.698, 4.07, 23.766], [2.121, 2.32, 21.95], [9.747, 2.335, 19.607], [7.306, 7.641, 18.242], [3.512, 0.328, 19.465], [5.026, 7.017, 15.942], [6.035, 0.602, 20.091], [2.448, 0.569, 23.763], [4.104, 2.74, 14.748], [5.892, 9.339, 18.094], [0.957, 9.427, 18.242], [7.37, 2.322, 21.95], [3.593, 5.82, 23.338], [3.594, 9.319, 23.337], [6.258, 4.072, 22.239], [2.965, 2.644, 18.722], [9.764, 5.834, 19.606], [9.937, 9.328, 19.594], [2.12, 9.32, 21.949], [2.718, 0.52, 16.529], [0.71, 4.047, 20.01], [5.628, 6.221, 17.861], [8.63, 4.066, 19.895], [8.347, 2.301, 18.003], [5.593, 4.078, 19.927], [8.732, 0.513, 19.744], [3.297, 7.772, 16.38], [4.644, 2.153, 19.618], [1.007, 0.57, 22.238], [8.844, 2.321, 23.339], [10.139, 4.076, 23.708], [10.093, 2.328, 21.753], [8.289, 5.875, 18.074], [7.699, 7.57, 23.763], [1.008, 7.571, 22.235], [8.844, 9.32, 23.338], [2.448, 7.569, 23.761], [10.092, 9.33, 21.752], [10.092, 5.829, 21.752], [4.781, 9.311, 19.7], [0.514, 2.3, 17.915], [0.732, 0.693, 20.124], [1.675, 4.09, 18.036], [2.12, 5.819, 21.949], [1.877, 0.761, 18.303], [6.258, 7.57, 22.238], [3.543, 7.77, 19.571], [6.257, 0.57, 22.237], [2.831, 4.841, 13.449], [7.371, 5.82, 21.951], [10.139, 7.576, 23.708], [0.71, 7.504, 20.105], [3.593, 2.32, 23.339], [4.843, 2.326, 21.755], [4.888, 4.074, 23.71], [4.889, 0.572, 23.709], [4.842, 5.829, 21.754], [4.217, 9.884, 14.455], [7.0, 0.46, 16.125], [1.933, 7.427, 18.128], [0.14, 2.165, 15.518], [8.582, 7.59, 12.654], [10.063, 1.109, 10.184], [1.064, 1.08, 13.826], [2.196, 4.106, 16.042], [10.303, 9.82, 15.691], [8.518, 9.32, 17.842], [6.902, 6.438, 12.409], [4.763, 1.067, 15.842], [4.573, 5.226, 15.35], [8.326, 9.402, 15.421], [7.153, 4.066, 18.265], [2.091, 7.102, 12.482], [5.656, 2.047, 17.899], [1.632, 9.81, 14.748]]}, "structure_after_r2SCAN": {"cell_angstrom": [10.5, 10.5, 29.0], "elements": "O Si O Si O O O Si Si Si Si O O O O O O O Si O O O O O O O O Si Si O O O Si Si Si Si O O O O O Si O Si Si O O Si O O O Si Si Si O O Si O O O O O O O O O O Si Si O O Si O O O Hf Hf O O O O Hf Hf O O Hf O O O Hf Hf O Hf O O O O O O Hf Hf Hf O Hf Hf O O O O O O O O O Hf Hf Hf O O O O Hf Hf O O O Hf O O Hf O Hf Hf O Hf O O O O Hf O O O O O O Dy Na O O O O O O Dy Dy O Dy Dy Na O Dy", "tags": "000111001000100001110011001000101100001100001110000111111100111110111110122111221122221221111121112222111211111111122221222222111121212122122222111111111111111111", "positions_angstrom": [[5.39, 8.342, 5.868], [2.246, 3.444, 5.952], [2.34, 6.485, 7.936], [2.815, 9.588, 10.797], [8.896, 5.429, 10.556], [6.185, 9.824, 12.608], [1.194, 2.421, 5.234], [0.856, 8.887, 6.45], [7.717, 4.421, 10.063], [4.861, 2.137, 6.566], [2.404, 6.354, 6.307], [0.125, 1.775, 7.559], [9.472, 9.057, 10.493], [1.341, 10.381, 6.013], [5.27, 7.155, 8.183], [6.27, 3.005, 6.578], [5.158, 4.375, 8.426], [3.524, 4.956, 10.66], [3.672, 1.632, 9.52], [5.187, 7.446, 13.36], [3.773, 2.955, 5.659], [7.704, 4.504, 8.462], [6.626, 7.871, 15.71], [7.532, 4.426, 12.942], [3.962, 6.274, 5.938], [1.108, 8.76, 8.048], [2.525, 8.113, 10.08], [6.443, 4.4, 7.431], [5.823, 9.786, 6.481], [7.312, 9.922, 5.893], [7.482, 0.208, 10.399], [1.628, 7.661, 5.712], [3.32, 4.333, 14.679], [8.066, 3.02, 12.398], [0.986, 2.712, 8.539], [5.941, 8.342, 9.039], [6.418, 5.698, 6.439], [5.719, 9.681, 8.11], [1.528, 10.374, 11.153], [8.756, 10.231, 12.675], [4.353, 1.982, 8.117], [0.433, 1.247, 6.056], [5.031, 0.62, 6.008], [8.786, 10.09, 6.445], [9.528, 8.801, 12.15], [3.839, 0.066, 9.945], [3.645, 9.066, 12.082], [1.553, 7.498, 8.949], [9.752, 8.802, 6.182], [9.444, 0.815, 5.594], [1.853, 4.984, 5.617], [2.386, 4.429, 11.774], [-0.026, 5.255, 10.123], [4.876, 9.03, 13.119], [0.437, 8.594, 12.865], [2.052, 2.902, 11.777], [7.344, 0.286, 12.014], [7.956, 3.015, 10.72], [0.121, 3.906, 9.186], [8.699, 10.322, 8.061], [6.441, 7.958, 10.431], [6.216, 4.944, 10.606], [4.579, 2.665, 10.433], [0.267, 6.651, 9.387], [2.063, 1.918, 9.476], [2.088, 3.343, 7.551], [1.014, 5.254, 11.362], [8.995, 10.462, 9.718], [4.822, 4.224, 10.02], [7.086, 1.728, 12.688], [0.049, 5.897, 17.454], [5.295, 6.881, 6.582], [2.611, 5.581, 18.263], [7.275, 0.773, 23.259], [6.947, 9.523, 21.445], [4.203, 6.228, 19.152], [6.938, 0.743, 17.739], [9.58, 2.641, 12.766], [9.716, 0.778, 23.208], [4.418, 9.529, 21.249], [8.327, 7.839, 19.312], [0.641, 1.52, 11.938], [0.584, 4.273, 21.734], [2.024, 4.271, 23.26], [4.465, 7.777, 23.207], [8.42, 6.023, 22.834], [5.659, 7.795, 19.612], [7.275, 4.273, 23.263], [1.697, 2.523, 21.446], [9.361, 2.537, 19.105], [6.898, 7.833, 17.808], [3.108, 0.567, 19.119], [4.616, 7.359, 15.549], [5.652, 0.793, 19.592], [2.025, 0.772, 23.26], [4.04, 2.926, 14.481], [5.454, 9.569, 17.558], [0.596, 9.601, 17.746], [6.947, 2.524, 21.447], [3.169, 6.022, 22.835], [3.17, 9.521, 22.834], [5.834, 4.274, 21.735], [2.588, 2.837, 18.245], [9.338, 6.004, 19.11], [9.551, 9.501, 19.094], [1.697, 9.523, 21.446], [2.535, 0.531, 16.235], [0.281, 4.223, 19.512], [5.171, 6.544, 17.419], [8.2, 4.25, 19.38], [7.976, 2.495, 17.512], [5.196, 4.29, 19.398], [8.354, 0.709, 19.269], [2.669, 7.861, 15.758], [4.26, 2.361, 19.142], [0.583, 0.773, 21.735], [8.421, 2.523, 22.836], [9.716, 4.278, 23.204], [9.67, 2.53, 21.25], [7.859, 6.07, 17.587], [7.275, 7.773, 23.26], [0.584, 7.773, 21.732], [8.42, 9.523, 22.835], [2.024, 7.771, 23.258], [9.668, 9.532, 21.248], [9.668, 6.032, 21.249], [4.368, 9.527, 19.201], [0.151, 2.458, 17.409], [0.329, 0.875, 19.624], [1.284, 4.255, 17.54], [1.697, 6.021, 21.446], [1.526, 0.952, 17.89], [5.834, 7.773, 21.734], [3.137, 7.995, 19.034], [5.834, 0.772, 21.734], [2.801, 5.006, 13.211], [6.947, 6.022, 21.448], [9.716, 7.778, 23.205], [0.29, 7.692, 19.595], [3.17, 2.522, 22.836], [4.419, 2.528, 21.252], [4.465, 4.277, 23.207], [4.465, 0.774, 23.206], [4.418, 6.031, 21.25], [4.395, 9.561, 14.541], [6.756, 0.667, 15.692], [1.506, 7.559, 17.678], [-0.488, 1.896, 15.068], [8.475, 7.709, 12.728], [9.952, 1.161, 10.143], [1.183, 1.007, 13.669], [2.033, 4.296, 15.672], [9.934, 10.056, 15.336], [8.125, 9.49, 17.402], [6.893, 6.424, 12.385], [4.537, 1.14, 15.507], [4.408, 5.459, 15.128], [7.968, 9.526, 15.044], [6.745, 4.243, 17.735], [2.057, 7.129, 12.694], [5.293, 2.213, 17.428], [1.361, 9.69, 14.752]]}, "notes_on_the_results": {"known_limit": "Where our DFT code holds a lanthanide's 4f shell in the core, it uses pslibrary's PAW files with an added f projector. That projector was set by agreement with VASP, so a repeat in VASP isn't wholly independent. "}, "run_times": ["melt and quench of 2 cells with the learned potential PET-MAD, 64 runs (162 atoms): 2,286 to 7,151 s each on 4 vCPUs (AMD EPYC, Intel Xeon).", "r²SCAN relaxation in our DFT code, 127 runs (162 atoms): 120 to 1,140 s each on 16 vCPUs (AMD EPYC, Intel Xeon).", "HSE06 single point in our DFT code, 4 runs (162 atoms): 818 to 1,476 s each on 16 vCPUs (Intel Xeon)."]}